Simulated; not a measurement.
{"material": "amorphous LaPO₄ on Ge", "family": "amorphous insulators on silicon, germanium and other cubic channels", "design": {"channel": "Ge", "host": "La", "guest": "P", "share": 0.5, "nitrogen": 0}, "what": "one cell of amorphous LaPO₄", "formula": "La17O68P17", "method": "Quenched from the melt with the learned potential PET-MAD, which also gave the vibrations, and relaxed with its cell in r²SCAN (our DFT code). The gap with vibrations is from one snapshot, so its difference from the gap at rest is noisy. A gap is at Γ. It passes over one filled level for every 20 anions, and up to as many empty ones that are spread over fewer than ten atoms. The optical permittivity is from r²SCAN in VASP.", "check_against_measurements": {"summary": "This method failed its check, against internal photoemission from one group on 12 channels and photoemission from seven groups on silicon. Between channels, a change in the insulator's conduction edge over the channel's valence edge was 0.68 eV off (root mean square), where 0.5 was allowed and predicting no change gives 0.70. A change of insulator was 0.69 eV off for electrons, against 0.64, and 0.87 for holes, against 0.92. Without silica, both were about twice as far off as predicting no change. Against internal photoemission, the conduction edges of insulators other than silica lay 0.5 eV too low on silicon, on average, and 0.5 eV too high on germanium. Barriers for holes were 0.7 eV too high on average, and Al₂O₃'s and HfO₂'s on silicon 0.9 to 2.3 eV too high. Nine of the alloy channels weren't compared, SiGe among them. The channel's gap, which the barrier for electrons subtracts, is unchecked, as are the density, the permittivity and the bonds.", "properties": {}}, "caveats": ["By our own rule, a cell is partly crystallised if its cations' strongest Bragg peak is over half a perfect crystal's. Glassy ones have 0.15 to 0.4 of it, and some lie between.", "The hybrid's gaps of these glasses can miss those of real films by about 2 eV either way. Silica's is 9.9 eV against a measured 8.9 (Afanas'ev and Stesmans, 2000)."], "quench_ps": 14.1, "partly_crystallised": false, "density_g_cm3": 4.318, "optical_permittivity_zz": 2.991, "gap_ev": {"r2scan": 4.665, "hse06": 6.193, "dielectric_dependent_pbe0": 7.739, "dielectric_dependent_pbe0_with_vibrations": 7.356}, "cations": {"La": {"anions_around": 7.647, "median_bond_angstrom": 2.573}, "P": {"anions_around": 4.0, "median_bond_angstrom": 1.533}}, "largest_force_left_ev_angstrom": 0.034, "structure_from_learned_potential": {"lattice_angstrom": [[11.484, 0.0, 0.0], [0.0, 11.484, 0.0], [0.0, 0.0, 11.484]], "sites_fractional": [["O", 0.9219, 0.9544, 0.8623], ["O", 0.3189, 0.9274, 0.8366], ["O", 0.5033, 0.8778, 0.9465], ["O", 0.9587, 0.3446, 0.6037], ["P", 0.1959, 0.7436, 0.066], ["O", 0.0179, 0.3599, 0.9862], ["O", 0.5434, 0.4379, 0.5854], ["O", 0.232, 0.6151, 0.0923], ["O", 0.9533, 0.5273, 0.1626], ["P", 0.9361, 0.536, 0.2965], ["La", 0.065, 0.501, 0.5539], ["La", 0.8797, 0.2113, 0.4791], ["O", 0.1693, 0.7368, 0.9312], ["O", 0.088, 0.9948, 0.9882], ["La", 0.5021, 0.2529, 0.4528], ["O", 0.7382, 0.5365, 0.5486], ["O", 0.4616, 0.6963, 0.4934], ["La", 0.8451, 0.325, 0.1462], ["P", 0.9149, 0.643, 0.8148], ["O", 0.8455, 0.6352, 0.3098], ["O", 0.3515, 0.6592, 0.3043], ["O", 0.238, 0.0292, 0.2068], ["O", 0.9224, 0.7554, 0.7472], ["O", 0.5054, 0.9286, 0.7313], ["La", 0.2713, 0.4716, 0.2717], ["O", 0.8978, 0.9683, 0.0836], ["La", 0.058, 0.0304, 0.244], ["P", 0.5561, 0.4723, 0.2377], ["O", 0.3058, 0.8174, 0.077], ["O", 0.605, 0.5929, 0.267], ["O", 0.2984, 0.2549, 0.3202], ["O", 0.1484, 0.1084, 0.7699], ["O", 0.4649, 0.0159, 0.4737], ["O", 0.2063, 0.3811, 0.0867], ["P", 0.612, 0.146, 0.994], ["La", 0.1567, 0.5171, 0.9147], ["O", 0.6469, 0.9033, 0.5425], ["La", 0.4473, 0.6252, 0.9948], ["P", 0.2093, 0.2425, 0.4195], ["P", 0.1972, 0.2175, 0.8261], ["P", 0.5874, 0.9737, 0.4457], ["O", 0.4781, 0.4276, 0.3392], ["La", 0.3571, 0.0671, 0.652], ["O", 0.8873, 0.8827, 0.314], ["O", 0.3298, 0.2138, 0.8194], ["P", 0.9204, 0.8694, 0.4435], ["P", 0.1581, 0.8169, 0.5298], ["La", 0.4886, 0.3638, 0.7759], ["P", 0.9558, 0.0225, 0.9735], ["O", 0.787, 0.4217, 0.9489], ["O", 0.2762, 0.5684, 0.4843], ["O", 0.6764, 0.8691, 0.0763], ["O", 0.0892, 0.7827, 0.134], ["O", 0.992, 0.5457, 0.7628], ["O", 0.9517, 0.6566, 0.9421], ["O", 0.2671, 0.7889, 0.456], ["O", 0.5921, 0.2362, 0.9037], ["O", 0.5098, 0.1011, 0.0641], ["O", 0.7118, 0.3819, 0.7074], ["O", 0.7214, 0.6189, 0.0274], ["O", 0.3481, 0.4977, 0.882], ["O", 0.0504, 0.5707, 0.3572], ["P", 0.678, 0.4235, 0.5843], ["La", 0.8759, 0.7302, 0.1199], ["O", 0.5984, 0.8955, 0.3364], ["P", 0.3472, 0.6699, 0.4357], ["O", 0.8577, 0.7759, 0.5088], ["O", 0.1808, 0.9274, 0.5983], ["O", 0.7845, 0.5968, 0.8157], ["O", 0.9131, 0.9857, 0.5066], ["O", 0.2813, 0.2149, 0.5293], ["O", 0.1424, 0.3309, 0.7878], ["O", 0.1086, 0.1553, 0.4055], ["O", 0.1195, 0.7213, 0.6101], ["O", 0.0608, 0.8425, 0.4323], ["O", 0.7003, 0.8301, 0.8583], ["O", 0.4204, 0.7328, 0.8085], ["O", 0.6524, 0.3851, 0.2089], ["O", 0.9242, 0.1493, 0.9584], ["O", 0.7023, 0.325, 0.4946], ["La", 0.6638, 0.6909, 0.4347], ["P", 0.1116, 0.2947, 0.0545], ["O", 0.466, 0.483, 0.1364], ["O", 0.8644, 0.1567, 0.2748], ["O", 0.5959, 0.5176, 0.8861], ["O", 0.7109, 0.1731, 0.0776], ["La", 0.314, 0.0266, 0.0448], ["O", 0.6604, 0.0307, 0.9216], ["La", 0.7307, 0.0235, 0.2243], ["La", 0.8896, 0.2952, 0.7854], ["P", 0.6423, 0.8961, 0.9529], ["La", 0.7826, 0.9506, 0.6933], ["O", 0.0608, 0.2274, 0.1543], ["O", 0.4928, 0.2067, 0.6421], ["O", 0.8314, 0.1359, 0.6778], ["O", 0.1759, 0.2054, 0.9669], ["La", 0.1046, 0.8802, 0.7982], ["O", 0.155, 0.3658, 0.4296], ["O", 0.8955, 0.4161, 0.34], ["P", 0.4354, 0.8611, 0.8184], ["P", 0.7214, 0.5341, 0.9257], ["O", 0.6592, 0.087, 0.4172]]}, "structure_after_r2scan": {"lattice_angstrom": [[11.179, 0.316, -0.116], [0.316, 11.302, 0.184], [-0.116, 0.184, 12.116]], "sites_fractional": [["O", 0.9122, 0.9451, 0.891], ["O", 0.319, 0.9349, 0.8343], ["O", 0.4977, 0.8823, 0.9562], ["O", 0.944, 0.33, 0.5939], ["P", 0.1845, 0.7287, 0.0388], ["O", 0.0379, 0.3712, 0.0003], ["O", 0.5383, 0.4401, 0.5806], ["O", 0.2201, 0.5951, 0.0635], ["O", 0.9257, 0.5298, 0.165], ["P", 0.9351, 0.5898, 0.2772], ["La", 0.9947, 0.5136, 0.5295], ["La", 0.8729, 0.182, 0.496], ["O", 0.1615, 0.7339, 0.9094], ["O", 0.0956, 0.9922, 0.9845], ["La", 0.4931, 0.2662, 0.4606], ["O", 0.7413, 0.5358, 0.5568], ["O", 0.4922, 0.6742, 0.464], ["La", 0.8532, 0.323, 0.1276], ["P", 0.8945, 0.6368, 0.798], ["O", 0.8687, 0.7153, 0.2591], ["O", 0.3489, 0.6635, 0.2975], ["O", 0.2463, 0.0059, 0.2132], ["O", 0.8956, 0.7589, 0.7447], ["O", 0.5203, 0.9334, 0.7506], ["La", 0.262, 0.4795, 0.2671], ["O", 0.9095, 0.9799, 0.0981], ["La", 0.0692, 0.034, 0.2661], ["P", 0.5673, 0.4708, 0.2297], ["O", 0.2984, 0.7946, 0.0575], ["O", 0.6177, 0.5896, 0.2576], ["O", 0.2901, 0.2663, 0.3447], ["O", 0.1318, 0.1067, 0.7768], ["O", 0.4681, 0.0214, 0.4777], ["O", 0.2384, 0.3518, 0.0995], ["P", 0.6006, 0.1548, 0.0001], ["La", 0.1457, 0.5127, 0.8852], ["O", 0.6652, 0.9196, 0.5511], ["La", 0.4376, 0.6079, 0.9827], ["P", 0.1941, 0.2584, 0.4344], ["P", 0.1899, 0.2118, 0.8269], ["P", 0.5977, 0.9826, 0.4532], ["O", 0.4927, 0.4215, 0.3253], ["La", 0.3583, 0.067, 0.6476], ["O", 0.8963, 0.951, 0.391], ["O", 0.3221, 0.2091, 0.8026], ["P", 0.9421, 0.8677, 0.4873], ["P", 0.1822, 0.7936, 0.5438], ["La", 0.4811, 0.3603, 0.7632], ["P", 0.9592, 0.0233, 0.985], ["O", 0.7944, 0.4138, 0.9323], ["O", 0.3093, 0.5421, 0.4631], ["O", 0.6666, 0.8854, 0.0963], ["O", 0.0737, 0.769, 0.0991], ["O", 0.9671, 0.5406, 0.7374], ["O", 0.9453, 0.6332, 0.9167], ["O", 0.2908, 0.7681, 0.4711], ["O", 0.5851, 0.2467, 0.9099], ["O", 0.4917, 0.1141, 0.0582], ["O", 0.7078, 0.3766, 0.7031], ["O", 0.7042, 0.6048, 0.0101], ["O", 0.3401, 0.489, 0.8644], ["O", 0.0643, 0.5939, 0.3191], ["P", 0.6767, 0.4231, 0.5844], ["La", 0.8624, 0.7397, 0.0656], ["O", 0.6152, 0.9023, 0.353], ["P", 0.3681, 0.6523, 0.4219], ["O", 0.8883, 0.7488, 0.494], ["O", 0.2121, 0.8951, 0.6178], ["O", 0.7609, 0.5983, 0.8071], ["O", 0.9434, 0.9353, 0.5944], ["O", 0.2659, 0.2348, 0.5436], ["O", 0.1202, 0.326, 0.7925], ["O", 0.1053, 0.1587, 0.4198], ["O", 0.1316, 0.692, 0.6062], ["O", 0.0831, 0.8476, 0.454], ["O", 0.709, 0.8263, 0.9019], ["O", 0.4374, 0.7367, 0.8153], ["O", 0.6691, 0.3826, 0.2], ["O", 0.9222, 0.1531, 0.9589], ["O", 0.7051, 0.3263, 0.4987], ["La", 0.6897, 0.6838, 0.4081], ["P", 0.1338, 0.2885, 0.0577], ["O", 0.4719, 0.4878, 0.1352], ["O", 0.8692, 0.1725, 0.2748], ["O", 0.5856, 0.5, 0.8753], ["O", 0.7017, 0.1721, 0.0828], ["La", 0.3091, 0.008, 0.0525], ["O", 0.6512, 0.0352, 0.9325], ["La", 0.7414, 0.0328, 0.2386], ["La", 0.8903, 0.2854, 0.7773], ["P", 0.6361, 0.9038, 0.9755], ["La", 0.7553, 0.9497, 0.7247], ["O", 0.0747, 0.2107, 0.1422], ["O", 0.4948, 0.2007, 0.6421], ["O", 0.8248, 0.1268, 0.6854], ["O", 0.1883, 0.2018, 0.9614], ["La", 0.0936, 0.8929, 0.789], ["O", 0.1229, 0.3787, 0.4268], ["O", 0.8646, 0.5256, 0.3673], ["P", 0.4407, 0.8665, 0.8276], ["P", 0.7118, 0.5239, 0.9124], ["O", 0.6589, 0.1006, 0.4186]]}, "run_times": ["r²SCAN and HSE06 on the channel's crystal in our DFT code (8 atoms): 44 s on 16 vCPUs (Intel Xeon).", "melt, quench and vibrations of the glass with PET-MAD, 6 runs (102 atoms): 2,076 to 2,611 s each on 4 vCPUs (AMD EPYC).", "r²SCAN relaxation of the glass in our DFT code, 6 runs (102 atoms): 250 to 768 s each on 16 vCPUs (AMD EPYC, Intel Xeon).", "levels of the glass in our DFT code, once with HSE06 and twice with dielectric-dependent PBE0, 6 runs (102 atoms): 249 to 305 s each on 16 vCPUs (AMD EPYC).", "melt and quench of the insulator on the channel with PET-MAD, 10 runs (230 atoms): 786 to 1,246 s each on 16 vCPUs (AMD EPYC, Intel Xeon).", "r²SCAN relaxation of the stack in our DFT code, 10 runs (230 atoms): 304 to 560 s each on 16 vCPUs (AMD EPYC, Intel Xeon)."]}